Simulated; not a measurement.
{"formula": "PdRhIrS4", "space_group": "Imma", "property": "orbital make-up of the electronic states", "method": {"name": "r²SCAN, with Löwdin's projections of the states", "program": "our DFT code", "known_error": "In our tests on 61 crystals, our DFT code and VASP agreed within 0.05 eV on a centre and 1 point on a share nine times in ten, but another choice of orbitals often changes a share by 10 to 60% of itself, and typically moves a centre by 0.1 eV, or by 0.3 for an early metal's d and 0.7 for a metal's p."}, "notes": ["Our DFT code projects the states on free atoms' orbitals, made orthogonal by Löwdin's method, and our own script averages over energy, so counts and shares are approximate.", "A shell's centre is the mean energy of the middle 80% of its filled states, over all its element's atoms, and its marks are the means around their 10% and 90% points. Its count includes its share of the bonds, so a formally empty shell has one too.", "Energies are from the Fermi level, and states are counted down to −12 eV, or −17 for S 3p. A shell may have gaps between its marks, so its centre is a mean and needn't be a level. Weight in a distant band can pull a mark far out, and the centre too.", "Densities of states are of both spins, and are converged to about 5%, except beside narrow peaks and in dips. Those at the Fermi level are averaged over about 0.1 eV, so beside a steep edge they take in its tail.", "The rest of the states lies in shells that aren't named, such as most elements' outer s, or in no orbital, as between the atoms. Most metals' empty p shells aren't projected on, so their neighbours' counts and shares take in part of that weight.", "These states are calculated without spin–orbit coupling, which would split Ir 5d."], "structure": {"cell": {"a": 7.059, "b": 7.098, "c": 9.757}, "sites": [["Pd", "4e", 0, 0.25, 0.627], ["Rh", "4c", 0.25, 0.25, 0.25], ["Ir", "4a", 0, 0, 0], ["S", "8h", 0, 0.0268, 0.2415], ["S", "8i", 0.2216, 0.25, 0.0071]], "relaxed_in": "r²SCAN", "starting_structure": "a calculated one from the Alexandria database"}, "values": {"filled_shells": {"Pd 4d": {"electrons_per_atom": 9.0, "centre_eV": -2.83, "lower_mark_eV": -5.4, "upper_mark_eV": -0.9}, "Rh 4d": {"electrons_per_atom": 7.9, "centre_eV": -2.87, "lower_mark_eV": -5.8, "upper_mark_eV": -0.9}, "Ir 5d": {"electrons_per_atom": 7.5, "centre_eV": -3.23, "lower_mark_eV": -6.2, "upper_mark_eV": -0.9}, "S 3p": {"electrons_per_atom": 4.4, "centre_eV": -4.46, "lower_mark_eV": -6.6, "upper_mark_eV": -1.0}}, "states_at_the_fermi_level_per_eV_per_atom": 0.59, "mean_states_per_eV_per_atom_in_ranges_from_the_fermi_level": {"−1.5 to 0 eV": 0.72, "−0.3 to 0 eV": 0.57, "0 to 0.3 eV": 0.66, "0 to 1.5 eV": 0.21}, "shares_at_the_fermi_level_percent": {"S 3p": 44, "Pd 4d": 23, "Ir 5d": 15, "Rh 4d": 11, "the rest": 6}, "states_at_the_fermi_level_per_eV_per_atom_of_its_element": {"Pd 4d": 0.97, "Rh 4d": 0.46, "Ir 5d": 0.62, "S 3p": 0.46}}, "ground_state": {"method": "r²SCAN", "program": "our DFT code", "energy_above_hull_meV_per_atom": 49, "magnetic_order": "none"}, "notes_on_the_results": {"notes": ["Within 1.5 eV of the Fermi level the density of states, per eV and atom and averaged over about 0.1 eV, is highest (1.30) at the lower end of that range. Unaveraged, it is under 0.002, as in a gap or a very light band, from about +0.43 to +1.13 eV."]}, "run_times": {"this_property": ["Our DFT code, r²SCAN single point with density of states (14 atoms, 7×7×7 k-mesh, 13×13×13 k-mesh for the density of states): 48 s on 16 vCPUs (AMD EPYC)."]}}